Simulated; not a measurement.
{"formula": "NbRhGa2", "space_group": "P4/mmm", "property": "relaxed structure and formation energy", "method": {"name": "r²SCAN", "program": "dft", "known_error": "On alloys and other crystals with few anions or none in our tests, it missed measured formation enthalpies by 0.05 eV per atom and volumes by 1.5% on average. Its competing phases and elements may have used any of our builds. Put on one zero, their energies agreed within 0.13 meV per atom in nine of ten, but about one magnetic run in fifty ended in another state."}, "notes": ["A learned potential took the relaxation's first steps, and DFT finished it. No distortion of lower symmetry was looked for, except any that an order of spins or orbitals brings, so the crystal may be unstable against one.", "The hull is built from a list of measured and predicted phases of these elements, in the same method. Most of those were relaxed by a learned potential and then loosely by DFT, which in a few left the potential's cell as it was.", "In our tests the cohesive energies of 22 transition metals missed by 0.4 eV per atom on average, and a compound carries its elements' errors in proportion.", "The states at the Fermi level are averaged over about 0.1 eV.", "The formation energy is relative to bcc Nb, fcc Rh and α-Ga.", "Our list of phases has no other structure of this formula, so none was compared."], "structure": {"cell": {"a": 2.964, "c": 6.8}, "sites": [["Nb", "1a", 0, 0, 0], ["Rh", "1b", 0, 0, 0.5], ["Ga", "2h", 0.5, 0.5, 0.2778]], "relaxed_in": "r²SCAN", "before_relaxation": {"source": "a calculated one from the Alexandria database", "space_group": "P4/mmm", "cell": {"a": 3.002, "c": 6.815}, "sites": [["Nb", "1a", 0, 0, 0], ["Rh", "1b", 0, 0, 0.5], ["Ga", "2h", 0.5, 0.5, 0.2767]]}}, "values": {"formation_energy_eV_per_atom": -0.51, "energy_above_hull_meV_per_atom": 72, "cohesive_energy_eV_per_atom": 4.9, "band_gap_eV": 0.0, "states_at_fermi_level_per_eV_per_atom": 0.39, "unenhanced_sommerfeld_coefficient_mJ_per_K2_per_mol_of_atoms": 0.92, "density_g_per_cm3": 9.32, "volume_Å3_per_atom": 14.93, "magnetic_order": "none", "dimensions_of_bonding": 3, "is_polar": false, "nearest_neighbours_Å": {"Rh–Ga": 2.58, "Nb–Ga": 2.82}, "neighbours": {"Nb": "8 Ga at 2.82 Å and 4 Nb at 2.96 Å", "Rh": "8 Ga at 2.58 Å and 4 Rh at 2.96 Å", "Ga": "4 Rh at 2.58 Å, 4 Nb at 2.82 Å and 5 Ga (4 at 2.96 and 1 at 3.02 Å)"}, "shortest_distances_of_other_pairs_Å": {"Nb–Rh": 3.4}, "lowest_mixture_of_other_formulas": [{"formula": "Nb2RhGa3", "space_group": "P6_3/mmc", "share_of_atoms": 0.75, "formation_energy_eV_per_atom": -0.534, "structure_is_from": "Alexandria"}, {"formula": "RhGa", "space_group": "Pm-3m", "share_of_atoms": 0.25, "formation_energy_eV_per_atom": -0.727, "structure_is_from": "the Materials Project"}], "energy_above_that_mixture_meV_per_atom": 72}, "notes_on_the_results": {"notes": ["No lower state came from starting with parallel or opposed spins."]}, "run_times": {"relaxation_and_ground_state": ["The learned potential PET-MAD, first guess at the structure, which DFT may not use (4 atoms): 18 s on 4 vCPUs (AMD EPYC).", "r²SCAN single point, 9 runs: from 5 s (4 atoms, 144 k-points, spin-polarised) to 22 s (8 atoms, 288 k-points, spin-polarised, light settings) on 4 vCPUs, summing to 2.1 min.", "r²SCAN relaxation (4 atoms, 648 k-points, 5 steps): 12 s on 4 vCPUs (Intel Xeon).", "r²SCAN relaxation (4 atoms, 3,388 k-points, 5 steps): 9 s on 16 vCPUs (AMD EPYC).", "r²SCAN single point with band energies (4 atoms, 726 k-points, bands at 325 k-points): 13 s on 4 vCPUs (AMD EPYC).", "Together these used 14 vCPU-minutes."]}}